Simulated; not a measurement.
{"material": "amorphous Al₆₈Si₃₂ oxynitride with 31% N", "family": "amorphous high-κ oxides", "design": {"base": "Al", "second": "Si", "second_percent": 32, "third": null, "third_percent": 0, "fourth": null, "fourth_percent": 0, "nitrogen": 31}, "nominal_atomic_percent": {"Al": 27.9, "N": 18.28, "O": 40.69, "Si": 13.13}, "method": "One cell of this glass, which learned potentials quenched from the melt and DFT then relaxed. One cell's values scatter about the glass's. Springs kept the hot anions from pairing. So fast a quench leaves more disorder than a real glass has, and the composition may really crystallise or unmix. VASP then calculated the cells in r²SCAN+rVV10 at one k-point, without spin. A cell counts as relaxed if no force is over 0.15 eV/Å. A learned potential proposes how the ions follow a strain or a field, and directions in which it slides are pinned. That can leave one cell's modulus a fifth too high. The moduli are Voigt's averages, an upper bound. Neighbours are counted within 1.32 times the cation's usual distance to its three nearest anions, and their means are over the cations. The mean bond length averages each kind of bond's median. The formation energy is from the elements' crystals and molecules, whose runs had their own cutoff and k-meshes, with no correction. The electrons' responses are plain r²SCAN's. The spectrum is of independent electrons on a finer mesh, with the empty bands raised by HSE06's shift. Tauc's line is fitted where α is 30,000 to 200,000 per cm, and no gap is given where it ends well below the cells' lowest transitions. The index is at 633 nm, from ε∞ in a finite field, with that spectrum's dispersion.", "check_against_measurements": {"summary": "Against measurements on dense films and bulk glasses of oxides and oxynitrides, this method's mean error, and its root-mean-square error in a change, were: density 1% low and 5% (45 cases); Young's modulus 18% low and 21% (29 cases); index 1% high and 3% (34 cases); dielectric constant κ 3% low and 37% (76 cases); Tauc gap 13% low and 23% (31 cases, and 1 with no value). Over amorphous materials of all sorts, they were 1% high and 2% for 50 bond lengths, and 1% high and 13% for 53 coordination numbers. No formation energy or thermal conductivity was compared.", "properties": {"density": {"bar": "met", "least_change_taken_as_resolved": "12%"}, "Young's modulus": {"bar": "missed, with an error in a change of 21% (23% among films), against a bar of 11% and 64% for predicting no change", "least_change_taken_as_resolved": "26%"}, "refractive index": {"bar": "missed, with an error in a change of 4.1% among films, against a bar of 3.5% and 19% for predicting no change", "least_change_taken_as_resolved": "7%"}, "dielectric constant κ": {"bar": "missed, with an error in a change of 37% (45% among films), against a bar of 15% and 90% for predicting no change", "least_change_taken_as_resolved": "57%"}, "Tauc gap": {"bar": "missed, with an error in a change of 23%, against a bar of 9% and 39% for predicting no change", "least_change_taken_as_resolved": "26%"}, "mean bond length": {"bar": "missed, with an error in a change of 2.7% among films, against a bar of 2% and 22% for predicting no change", "least_change_taken_as_resolved": "4%"}, "mean coordination number": {"bar": "missed, with an error in a change of 13% (15% among films), against a bar of 10% and 69% for predicting no change", "least_change_taken_as_resolved": "17%"}}}, "atoms_in_the_cell": {"Al": 28, "N": 18, "O": 41, "Si": 13}, "density_g_per_cm3": 3.092, "youngs_modulus_gpa": 169.49, "mean_coordination": 4.317, "mean_bond_length_angstrom": 1.789, "formation_energy_ev_per_atom": -2.507, "static_dielectric_constant": 9.652, "refractive_index": 1.787, "tauc_gap_ev": 4.873, "bulk_modulus_gpa": 137.946, "shear_modulus_gpa": 65.429, "electronic_dielectric_constant": 3.13, "hse06_gap_between_levels_at_gamma_ev": 4.529, "failures": [], "structure_from_the_learned_potential": {"cubic_cell_side_angstrom": 10.299, "positions_angstrom": {"Al": [[2.622, 8.402, 9.976], [5.009, 1.382, 9.666], [6.775, 4.496, 3.276], [1.948, 7.56, 6.884], [7.101, 0.115, 7.911], [3.921, 4.348, 0.013], [7.963, 5.8, 5.61], [5.643, 3.914, 5.831], [6.976, 7.558, 3.45], [3.816, 1.728, 6.573], [6.737, 0.617, 1.974], [2.212, 9.021, 2.493], [2.364, 9.865, 5.314], [5.661, 9.951, 5.05], [3.238, 5.137, 7.186], [10.132, 6.994, 9.139], [2.097, 0.403, 8.255], [6.746, 3.25, 0.865], [4.336, 9.449, 7.726], [9.229, 1.768, 2.303], [8.882, 8.728, 1.484], [5.787, 9.016, 0.28], [9.987, 8.155, 4.345], [1.011, 3.684, 0.916], [5.215, 7.095, 5.998], [7.773, 5.714, 0.159], [5.134, 6.834, 9.018], [2.692, 6.826, 4.369]], "N": [[9.479, 4.755, 5.744], [2.11, 9.727, 0.836], [4.306, 7.794, 0.163], [3.844, 1.048, 8.314], [0.88, 1.981, 1.888], [3.474, 6.606, 6.037], [1.443, 8.161, 5.097], [1.78, 0.901, 6.465], [0.752, 3.229, 7.42], [3.388, 7.736, 2.913], [7.063, 0.284, 6.048], [3.486, 2.687, 2.968], [9.411, 1.949, 5.524], [2.603, 8.829, 8.186], [4.099, 10.029, 5.925], [0.775, 1.05, 9.353], [9.213, 7.053, 0.526], [4.137, 5.289, 1.613]], "O": [[5.056, 2.198, 5.163], [6.287, 5.712, 6.207], [5.796, 9.647, 8.881], [5.086, 4.654, 4.051], [9.14, 3.317, 3.206], [8.799, 7.41, 5.809], [7.824, 1.845, 1.181], [3.886, 3.623, 6.63], [5.948, 7.404, 2.088], [8.378, 9.23, 8.04], [10.022, 3.432, 10.091], [2.481, 5.167, 3.835], [5.999, 8.19, 4.785], [1.343, 7.09, 10.217], [5.141, 3.042, 0.066], [6.573, 3.417, 7.217], [7.288, 3.692, 4.827], [1.409, 2.653, 4.595], [0.673, 5.198, 1.737], [5.502, 0.449, 3.401], [9.793, 10.266, 1.37], [8.58, 8.32, 3.224], [7.475, 4.039, 9.641], [0.622, 7.868, 2.501], [5.287, 0.421, 0.845], [9.548, 9.637, 5.534], [7.19, 4.813, 1.59], [6.664, 1.556, 8.921], [0.193, 8.001, 7.689], [8.82, 2.199, 8.193], [6.713, 6.797, 9.672], [1.505, 5.748, 7.281], [5.195, 7.817, 7.565], [2.399, 3.637, 10.243], [9.532, 5.558, 8.347], [7.299, 9.387, 1.165], [8.214, 0.709, 3.494], [2.147, 0.244, 3.602], [6.108, 2.78, 2.649], [4.09, 5.404, 8.793], [7.56, 5.993, 3.894]], "Si": [[8.435, 0.62, 5.153], [9.217, 8.611, 6.857], [1.966, 1.924, 3.247], [0.9, 0.581, 0.685], [7.404, 2.945, 8.434], [0.003, 2.475, 8.835], [0.111, 4.812, 7.169], [4.388, 6.998, 1.745], [3.712, 4.483, 3.082], [8.924, 3.425, 4.807], [4.963, 2.031, 3.543], [0.445, 6.689, 1.318], [0.747, 2.155, 6.034]]}}, "structure_relaxed_by_dft": {"cubic_cell_side_angstrom": 10.289, "positions_angstrom": {"Al": [[2.619, 8.396, 9.964], [5.0, 1.387, 9.654], [6.776, 4.488, 3.27], [1.945, 7.553, 6.885], [7.094, 0.109, 7.912], [3.916, 4.344, 0.009], [7.953, 5.8, 5.616], [5.63, 3.909, 5.82], [6.976, 7.546, 3.452], [3.807, 1.729, 6.566], [6.737, 0.617, 1.979], [2.218, 9.015, 2.492], [2.366, 9.855, 5.313], [5.662, 9.934, 5.047], [3.233, 5.135, 7.186], [10.119, 6.989, 9.127], [2.092, 0.403, 8.249], [6.743, 3.239, 0.862], [4.331, 9.447, 7.723], [9.22, 1.767, 2.297], [8.869, 8.716, 1.482], [5.767, 9.029, 0.289], [9.988, 8.153, 4.336], [1.002, 3.681, 0.919], [5.209, 7.086, 5.997], [7.775, 5.694, 0.151], [5.135, 6.831, 9.01], [2.689, 6.818, 4.367]], "N": [[9.476, 4.76, 5.728], [2.118, 9.722, 0.835], [4.308, 7.791, 0.163], [3.834, 1.051, 8.309], [0.877, 1.973, 1.886], [3.465, 6.6, 6.035], [1.445, 8.154, 5.094], [1.771, 0.895, 6.459], [0.748, 3.23, 7.415], [3.387, 7.725, 2.91], [7.061, 0.284, 6.05], [3.483, 2.68, 2.953], [9.407, 1.952, 5.51], [2.598, 8.824, 8.178], [4.097, 10.019, 5.917], [0.763, 1.047, 9.343], [9.203, 7.042, 0.53], [4.131, 5.286, 1.605]], "O": [[5.037, 2.195, 5.153], [6.277, 5.704, 6.201], [5.783, 9.644, 8.881], [5.084, 4.646, 4.044], [9.129, 3.319, 3.188], [8.781, 7.408, 5.809], [7.822, 1.838, 1.174], [3.879, 3.625, 6.622], [5.948, 7.388, 2.091], [8.38, 9.227, 8.051], [10.008, 3.438, 10.084], [2.479, 5.158, 3.834], [6.002, 8.175, 4.787], [1.34, 7.086, 10.204], [5.139, 3.047, 0.064], [6.556, 3.407, 7.207], [7.282, 3.684, 4.822], [1.406, 2.653, 4.584], [0.681, 5.194, 1.743], [5.506, 0.44, 3.401], [9.784, 10.249, 1.366], [8.575, 8.311, 3.226], [7.474, 4.026, 9.631], [0.622, 7.866, 2.5], [5.284, 0.437, 0.851], [9.542, 9.634, 5.527], [7.196, 4.802, 1.586], [6.657, 1.551, 8.916], [0.192, 7.993, 7.68], [8.812, 2.196, 8.173], [6.714, 6.762, 9.645], [1.5, 5.746, 7.287], [5.187, 7.817, 7.558], [2.395, 3.623, 10.248], [9.505, 5.559, 8.334], [7.286, 9.374, 1.169], [8.209, 0.707, 3.488], [2.145, 0.244, 3.601], [6.109, 2.773, 2.643], [4.079, 5.405, 8.793], [7.56, 5.982, 3.895]], "Si": [[8.43, 0.626, 5.151], [9.206, 8.611, 6.851], [1.964, 1.921, 3.24], [0.901, 0.574, 0.683], [7.395, 2.939, 8.42], [0.001, 2.479, 8.826], [0.105, 4.811, 7.161], [4.388, 6.994, 1.742], [3.711, 4.48, 3.072], [8.923, 3.429, 4.792], [4.957, 2.022, 3.533], [0.445, 6.685, 1.317], [0.751, 2.152, 6.028]]}}, "run_times": ["melt and quench on the learned potential PET-MAD-S 1.6 (with VASP's single points, to correct its pressure), 6 runs (100 to 102 atoms): 5,073 to 8,174 s each on 4 vCPUs (AMD EPYC, Intel Xeon).", "r²SCAN+rVV10 relaxation in VASP, 6 runs (100 to 102 atoms): 206 to 364 s each on 16 vCPUs (AMD EPYC, Intel Xeon).", "r²SCAN response to a field in VASP, 4 runs (100 to 102 atoms): 355 to 837 s each on 16 vCPUs (AMD EPYC, Intel Xeon).", "r²SCAN+rVV10 force constants in VASP, 4 runs (100 to 102 atoms): 348 to 658 s each on 16 vCPUs (AMD EPYC, Intel Xeon).", "r²SCAN+rVV10 elastic constants in VASP, 6 runs (100 to 102 atoms): 504 to 986 s each on 16 vCPUs (AMD EPYC, Intel Xeon).", "HSE06 levels in VASP, 4 runs (100 to 102 atoms): 76 to 143 s each on 16 vCPUs (AMD EPYC, Intel Xeon).", "r²SCAN optical spectrum in VASP, 4 runs (100 to 102 atoms): 231 to 751 s each on 16 vCPUs (AMD EPYC, Intel Xeon)."]}